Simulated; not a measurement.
{"formula": "Rb2Ca3Br8", "space_group": "C2/m", "property": "electric field gradients and quadrupole couplings", "method": {"name": "r²SCAN+rVV10", "program": "dft", "known_error": "In our tests on 74 crystals, 83 quadrupole couplings of various elements lay typically 10% from the measured ones, and within 25% four times in five, though small ones can be far off."}, "notes": ["The gradients are for atoms at rest. Vzz is the tensor's principal value of largest size. A coupling is the size of eQVzz/h, for the isotope's tabulated quadrupole moment Q (Stone, IAEA, INDC(NDS)-0833, 2021). A site's number counts its element's sites in the structure's order.", "The remaining notes are on the crystal's structure and ground state.", "The gap of a halide in r²SCAN+rVV10 is typically 25 to 35% too narrow, by our tests."], "structure": {"cell": {"a": 16.316, "b": 8.558, "c": 7.377, "beta": 108.25}, "sites": [["Rb", "4i", 0.2649, 0, 0.8333], ["Ca", "2a", 0, 0, 0], ["Ca", "4h", 0, 0.2592, 0.5], ["Br", "4i", 0.1012, 0, 0.4039], ["Br", "4i", 0.3867, 0, 0.5426], ["Br", "8j", 0.103, 0.2322, 0.8949]], "relaxed_in": "r²SCAN+rVV10", "starting_structure": "a calculated one from the Alexandria database"}, "values": {"sites": {"Rb": {"Vzz_1e21_V_per_m2": -2.65, "asymmetry": 0.17, "isotope": "87Rb", "quadrupole_coupling_size_MHz": 8.54, "highest_NQR_line_MHz": 4.29}, "Ca1": {"Vzz_1e21_V_per_m2": 1.35, "asymmetry": 0.42, "isotope": "43Ca", "quadrupole_coupling_size_MHz": 1.34, "highest_NQR_line_MHz": 0.281}, "Ca2": {"Vzz_1e21_V_per_m2": 0.7, "asymmetry": 0.44, "isotope": "43Ca", "quadrupole_coupling_size_MHz": 0.687, "highest_NQR_line_MHz": 0.144}, "Br1": {"Vzz_1e21_V_per_m2": -2.32, "asymmetry": 0.24, "Vzz_axis": "along a", "isotope": "79Br", "quadrupole_coupling_size_MHz": 17.3, "highest_NQR_line_MHz": 8.74}, "Br2": {"Vzz_1e21_V_per_m2": -7.42, "asymmetry": 0.2, "Vzz_axis": "at 89° to its shortest bond (to Ca)", "isotope": "79Br", "quadrupole_coupling_size_MHz": 55.4, "highest_NQR_line_MHz": 27.9}, "Br3": {"Vzz_1e21_V_per_m2": -5.95, "asymmetry": 0.29, "Vzz_axis": "at 84° to its shortest bond (to Ca)", "isotope": "79Br", "quadrupole_coupling_size_MHz": 44.4, "highest_NQR_line_MHz": 22.5}}}, "ground_state": {"method": "r²SCAN+rVV10", "program": "dft", "energy_above_hull_meV_per_atom": 30, "magnetic_order": "none"}, "notes_on_the_results": {"notes": ["By Löwdin's projections, Br1's p orbital along the axis of Vzz holds 1.86 electrons, and the two across it 1.84 each on average; Br2's p orbital along the axis of Vzz holds 1.91 electrons, and the two across it 1.84 each on average; Br3's p orbital along the axis of Vzz holds 1.91 electrons, and the two across it 1.85 each on average. These counts move charge from anions to cations, so they compare only between sites with like neighbours, and to about 0.03 electron. In our tests an imbalance of under 0.2 electron followed the gradient poorly."]}, "run_times": {"this_property": ["r²SCAN+rVV10 single point with electric field gradients (13 atoms, 84 k-points): 8 s on 16 vCPUs (AMD EPYC).", "r²SCAN+rVV10 single point (13 atoms, 84 k-points): 17 s on 16 vCPUs (Intel Xeon).", "Together these used 6.7 vCPU-minutes."]}}